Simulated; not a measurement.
{"formula": "Sb2S3", "space_group": "Pnma", "property": "point defect", "of": {"defect": "P on S's site", "site": ["S", "4c", 0.376, 0.25, 0.5607]}, "method": {"name": "r²SCAN+rVV10 supercell at one k-point, searched from several starting structures in PBEsol, corrected for its size, and set against HSE06's band edges, with the energies of the states that are stable or nearly so from a larger supercell of 120 atoms", "program": "VASP 6.6.1, with our DFT code for the band edges and the permittivity, and pydefect 0.10.1 for the correction", "known_error": "Twenty-four acceptors' levels were 0.26 eV from measured ones on average, and mostly too deep; formation energies were 0.5 eV off for Schottky and Frenkel pairs, nearly all in halides, and a like calculation of neutral oxygen vacancies was 0.8 eV off; those tests had no larger supercell, with which 21 acceptors' error fell from 0.22 to 0.16 eV."}, "notes": ["Charges from +3 to −1 were calculated, in a supercell of 60 atoms whose images lie 11.2 Å apart. There, at one mean-value k-point, away from Γ, VASP relaxed 64 defect structures with PBEsol, and then, with r²SCAN+rVV10, the best at each charge that the defect held. A relaxation stops, often at its first step in the second functional, once it is predicted to gain under 4 meV more in the first or 8 meV in the second, and that gain is counted. One that runs out of steps may have up to 50 meV left. The size correction (after Kumagai and Oba) uses a static permittivity of 11 to 124 by axis. Each of three sites of S had its own search through the charges. The numbers here are for the site S3, on which the defect costs least in r²SCAN+rVV10, to within 0.05 eV, at a charge of +1.", "The remaining notes are on the crystal's structure and ground state.", "The gap in r²SCAN+rVV10 is typically 20 to 30% too narrow, by our tests."], "caution": "Some of these results are doubtful; see the notes after them.", "structure": {"cell": {"a": 11.472, "b": 3.841, "c": 11.215}, "sites": [["Sb", "4c", 0.029, 0.25, 0.1734], ["Sb", "4c", 0.3525, 0.25, 0.9652], ["S", "4c", 0.0496, 0.25, 0.6224], ["S", "4c", 0.2048, 0.25, 0.3092], ["S", "4c", 0.376, 0.25, 0.5607]], "relaxed_in": "r²SCAN+rVV10", "starting_structure": "a measured one from the Crystallography Open Database"}, "values": {"host_band_gap_eV": 1.82, "stable_charges": [3, 1, -1], "transition_levels": [{"charges": "+3/+1", "above_valence_band_eV": 0.68, "below_conduction_band_eV": 1.15}, {"charges": "+1/-1", "above_valence_band_eV": 0.83, "below_conduction_band_eV": 1.0}], "formation_energy_with_fermi_level_at_valence_band_top_eV": {"+3": -1.39, "+2": -0.1, "+1": -0.03, "0": 1.2, "-1": 1.62}, "formation_energy_with_fermi_level_in_mid_gap_eV": 0.71, "growth_for_these_energies": {"favours_the_defect": "most", "chemical_potentials_from_elements_at_0_K_eV": {"P": 0.0, "S": -0.53}, "in_equilibrium_with": ["elemental P", "elemental Sb"]}, "capture_of_a_carrier": {"charge_before": 0, "captures": "electron", "zero_phonon_line_eV": 1.4, "relaxation_energy_eV": 0.45, "mean_phonon_energy_meV": 19, "huang_rhys_factor": 24.0, "classical_barrier_to_nonradiative_capture_eV": 0.5, "emission_peak_if_radiative_eV": 0.95, "emission_width_at_300_K_eV": 0.37}}, "ground_state": {"method": "r²SCAN+rVV10", "program": "our DFT code", "energy_above_hull_meV_per_atom": 0, "magnetic_order": "none"}, "notes_on_the_results": {"notes": ["Aligned by the mean electrostatic potential, HSE06's valence-band top lies 0.21 eV below r²SCAN+rVV10's, and its conduction-band bottom 0.17 eV above r²SCAN+rVV10's, whose gap is 1.45 eV with the supercell's settings. These values leave out spin–orbit coupling, which narrows the ground state's gap by 0.05 eV. Unless it is said below, a deep level stays put while those edges move, so its depth changes by that edge's shift.", "With r²SCAN+rVV10, VASP also relaxed the states that are stable or nearly so in a larger supercell, of 120 atoms whose images lie 16.0 Å apart, and corrected them likewise. That changed their energies by −0.21 eV at +3, −0.03 eV at +2, −0.05 eV at +1, −0.01 eV at 0 and 0.00 eV at −1. The results include those changes, while the structures, the relaxation that follows a capture and any other state's energy are the first cell's. Counting from the valence-band top, the first cell alone gave (+3/+1) at 0.60 eV; (+1/−1) at 0.80 eV.", "The level (+3/+1) takes more than one electron at once (negative U), and there the charge +2 lies 0.60 eV higher. The level (+1/−1) takes more than one electron at once (negative U), and there the charge 0 lies 0.40 eV higher.", "At a charge of −1, it has 3 Sb at 2.57 to 2.73 Å, where S had 2 Sb at 2.54 Å. At a charge of +1, it has 1 S at 2.13 Å and 2 Sb at 2.53 to 2.69 Å, where S had 2 Sb at 2.54 Å, and lies 0.6 Å off the site, and one S atom has moved 0.9 Å towards the defect's site. At a charge of +3, it has 2 S at 2.07 to 2.16 Å and 1 Sb at 2.60 Å, where S had 2 Sb at 2.54 Å (of which 1 Sb is now 2.98 Å away), and lies 2.1 Å off the site, and one Sb atom has moved 1.6 Å away from the defect's site.", "At a charge of 0 the defect can capture an electron from the conduction-band bottom, which frees 1.40 eV. The atoms then move, by 5.1 amu^½ Å in mass-weighted distance, and give 0.45 eV to phonons, so the emission peaks at 0.95 eV. Of that relaxation, 0.15 eV is the correction for the cell's size, mostly for the ions' polarisation beyond it. The motion and its forces are only those within the cell. By the forces that set off that motion, the phonons' mean energy is 19 meV, and so the Huang–Rhys factor is 24. That makes the band 0.22 eV wide at half its height in the cold, and 0.37 eV at 300 K. The two states' parabolas cross 0.50 eV up, which is the classical barrier to capture without light. Any error in HSE06's gap passes into these energies. This capture is at the level (0/−1), 0.43 eV above the valence-band top and 1.40 eV below the conduction-band bottom. That isn't among the levels above, since the state at a charge of 0 misses being stable by 0.40 eV where it comes nearest. In that state, with one unpaired electron and 52% of the atoms' spin on one P, it has 3 Sb at 2.59 to 3.12 Å, where S had 3 Sb at 2.54 to 3.16 Å. Stiff modes rule the phonons' mean energy, so the Huang–Rhys factor is a lower bound. In our tests in GaN, this method's emission peaks were 0.15 to 0.9 eV too low.", "The levels on the other sites are only for information, and are from r²SCAN+rVV10's energies in the first supercell, counted from HSE06's valence-band top. On S1 it costs 0.04 eV less in mid-gap, and has (+1/−1) at 0.55 eV. On S2 it costs 0.03 eV less in mid-gap, and has (+1/−1) at 0.57 eV.", "With the Fermi level less than 0.46 eV above the valence-band top, or less than 0.20 eV below the conduction-band bottom, its energy is below zero, so it would form until it had pushed the Fermi level back.", "At a charge of +3 it has moved so far that it is really an interstitial beside a vacancy. Only the nearest neighbours are listed, so longer bonds may be left out. An element's sites are numbered in the order in which the structure lists them.", "The remaining notes are on the crystal's structure and ground state.", "Only estimates put some other structures of this formula higher, so one may still be lower. They rest partly on a stored DFT result in ABINIT's r²SCAN, shifted by a fit to the scale of our DFT code's r²SCAN+rVV10, and partly on a structure that a learned potential relaxed, and DFT didn't."]}, "run_times": {"this_property": ["Our DFT code, r²SCAN single point, 2 runs (20 atoms): 10 s (20 k-points) and 14 s (90 k-points) on 4 vCPUs.", "Our DFT code, r²SCAN single point with band energies, 6 runs (20 atoms): from 13 s (48 k-points, bands at 4 k-points) to 35 s (20 k-points, bands at 16 k-points) on 4 vCPUs, summing to 2.1 min.", "Our DFT code, HSE06 single point with band energies (20 atoms, 32 k-points, bands at 2 k-points): 1.9 min on 32 vCPUs (AMD EPYC).", "Our DFT code, r²SCAN DFPT Γ-point phonons, permittivity and Born charges with their ground state (20 atoms, 32 k-points, further k-points of its own for the field's response): 2.3 min on 16 vCPUs (AMD EPYC).", "Our DFT code, r²SCAN DFPT Γ-point phonons with their ground state (20 atoms, 126 k-points): 2.0 min on 16 vCPUs (AMD EPYC).", "pydefect, finite-size charge corrections, 68 runs: 2 to 4 s each on 4 vCPUs, summing to 2.8 min.", "Its runs, timed or not, include those on the perfect crystal, and any on an element, but not those behind its hull of competing phases."]}}